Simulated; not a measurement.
{"material": "amorphous Si₇₀N₁₃O₉H₈ at 2.172 g/cm³", "nominal_atomic_percent": {"H": 8.0, "N": 13.0, "O": 9.0, "Si": 70.0}, "how_its_cells_were_made": "Learned potentials (NEPs) cooled 6 melts of about 105 atoms (starting temperature 3100 to 3500 K) at 6.9 to 31 K/ps, at the stated density. Of several coolings of each, the amorphous one of lowest energy was annealed by the learned potential PET-MAD. The amorphous ones were 6 from NEP89. VASP, in r²SCAN+rVV10 without spin, then relaxed each glass's atoms at 0 K. Springs hindered gas molecules from forming while it was hot, and O from bonding to C or H. The density is an input. So fast a quench leaves far more dangling bonds than a real film has, and the composition may really crystallise or unmix.", "cell": "Number 2 of 6. One cell's values scatter about the glass's.", "atoms_in_the_cell": {"H": 9, "N": 13, "O": 9, "Si": 73}, "structure": {"method": "A learned potential's quench, last relaxed in r²SCAN+rVV10 by our DFT code.", "cubic_cell_side_angstrom": 12.217, "positions_angstrom": {"H": [[3.09, 3.71, 7.33], [3.88, 5.93, 0.57], [5.77, 8.81, 2.1], [6.28, 11.04, 1.47], [9.21, 0.35, 10.3], [9.83, 11.27, 6.26], [8.76, 2.39, 11.18], [1.73, 0.4, 11.78], [7.54, 9.3, 3.81]], "N": [[5.92, 4.64, 1.55], [10.0, 6.7, 2.84], [4.37, 6.61, 6.75], [7.34, 6.54, 6.89], [5.67, 4.62, 5.29], [10.83, 4.16, 3.77], [5.88, 7.28, 4.49], [9.75, 6.15, 5.52], [8.5, 8.26, 8.91], [8.04, 4.7, 3.58], [9.86, 5.88, 8.33], [8.38, 2.91, 1.56], [8.29, 5.78, 0.78]], "O": [[6.17, 11.9, 11.11], [5.94, 1.29, 0.84], [4.96, 2.73, 8.76], [6.27, 0.4, 8.63], [2.44, 2.01, 9.08], [4.23, 1.67, 11.06], [7.49, 2.69, 7.96], [3.31, 4.14, 10.33], [6.71, 2.15, 10.52]], "Si": [[6.55, 1.51, 4.07], [1.43, 8.64, 1.04], [10.06, 8.41, 3.35], [9.31, 6.88, 9.69], [0.34, 8.5, 11.2], [1.46, 6.49, 2.26], [10.58, 2.41, 4.05], [4.51, 3.67, 2.14], [1.86, 12.08, 4.29], [4.48, 8.25, 7.41], [11.6, 2.57, 12.03], [10.5, 12.08, 7.34], [6.31, 9.74, 6.78], [2.53, 4.6, 1.16], [9.63, 5.41, 3.95], [9.31, 2.09, 0.3], [3.73, 2.65, 9.84], [6.29, 8.97, 4.57], [1.02, 7.01, 7.81], [12.01, 9.63, 2.46], [10.49, 2.11, 6.41], [5.88, 6.24, 5.92], [7.62, 8.9, 11.9], [4.07, 8.23, 9.76], [11.6, 5.27, 8.34], [2.1, 5.05, 11.03], [5.65, 7.45, 11.48], [8.63, 1.66, 2.86], [2.39, 7.66, 4.11], [4.16, 4.56, 4.29], [5.03, 1.37, 2.23], [3.73, 10.54, 9.97], [0.24, 0.26, 11.75], [0.86, 2.98, 1.65], [9.64, 6.87, 1.14], [0.22, 4.62, 3.2], [0.19, 3.49, 6.86], [11.64, 11.84, 1.69], [11.83, 10.66, 10.26], [5.75, 9.74, 0.94], [7.65, 4.48, 1.84], [5.45, 12.14, 5.63], [1.78, 4.47, 5.1], [8.85, 5.56, 6.91], [6.4, 2.0, 8.92], [6.01, 11.25, 9.58], [3.5, 11.69, 2.52], [0.21, 10.79, 7.96], [9.96, 7.94, 5.74], [9.66, 11.38, 9.52], [7.07, 3.72, 4.75], [7.68, 6.39, 11.41], [5.76, 1.21, 11.48], [9.35, 12.14, 1.39], [7.96, 9.75, 9.73], [4.5, 6.85, 3.49], [3.38, 10.22, 0.49], [2.56, 11.14, 7.84], [5.19, 6.25, 1.27], [1.97, 7.26, 9.98], [3.16, 9.67, 6.09], [11.03, 6.69, 11.39], [4.57, 10.47, 4.26], [2.22, 2.5, 7.49], [1.15, 9.64, 4.73], [3.14, 0.64, 6.28], [9.48, 9.36, 1.24], [12.09, 8.79, 6.63], [0.28, 1.25, 3.16], [12.03, 4.56, 10.64], [8.41, 3.28, 6.7], [2.65, 6.45, 6.15], [8.03, 8.2, 7.2]]}}, "density": {"method": "It's an input.", "g_per_cm3": 2.17}, "pressure": {"method": "The static pressure at that density, in r²SCAN+rVV10 by our DFT code.", "known_error": "It was within 1.5 GPa of VASP's in 19 films. It depends on the quench, and isn't a prediction of a deposited film's stress.", "gpa": -4.4}, "thermal_conductivity": {"method": "Calculated by the harmonic theory of Allen and Feldman, in r²SCAN+rVV10 without spin, by our plane-wave PAW DFT code. That relaxed the cell's atoms again at its volume, to 0.003 eV/Å, and found its force constants by perturbation theory, at 500 eV and the k-point (¼, ¼, ¼). They were interpolated to 4×4×4 wavevectors. The long-ranged forces of the Born charges are left out in this cell, where the filled and empty levels at that k-point, which may be a defect's, lie within 0.5 eV, and the levels there are smeared by 0.05 eV. A mode's diffusivity sums its couplings to the others by the heat flux, and we gave that sum's delta function a Gaussian's standard deviation of 1.2 meV, which is four spacings of the lower half of the modes. The modes have Bose–Einstein statistics, and the structure is frozen at every temperature. Anharmonicity, the long free paths of sound waves, any electrons' heat and a film's interfaces are left out.", "known_error": "It failed its check, and can read far too low. For 17 films of silicon nitride, silicon and carbon at room temperature, it gave a median 0.7 of the measured value, and 0.4 to 1.0 for eight in ten. It told them apart no better than one constant does. Hydrogenated silicon came out at a third of the measured value, and a bulk diamond-like carbon at under a tenth. Three carbon films read 0.8 to 1.5 at room temperature, and 0.4 to 0.9 at 100 K.", "cautions": ["Some of these results are doubtful; see the notes after them."], "at_300_k_w_per_m_k": 0.612, "along_x_y_and_z_at_300_k_w_per_m_k": [0.64, 0.566, 0.629], "by_temperature_w_per_m_k": {"100 K": 0.361, "150 K": 0.479, "200 K": 0.546, "250 K": 0.587, "300 K": 0.612, "400 K": 0.64, "500 K": 0.654, "600 K": 0.662}, "notes_on_the_results": {"cautions": ["In this cell, halving or doubling the Gaussian changes the value at 100 K by 12%."]}}, "run_times": ["r²SCAN+rVV10 relaxation, perturbation theory and Allen–Feldman sums in our DFT code (104 atoms): 1,152 s on 16 vCPUs (AMD EPYC)."]}